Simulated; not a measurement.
{"series": "Ions by the loss of CO from Mn(MeCp)(CO)ₙ, in the gas", "what_changes": "the number of CO ligands, n", "about": "These values are gathered from the members' own records, and the series may have further members that aren't given here. A pair of members is compared in the methods that have both. The methods disagree on it if two put it in opposite orders, each by more than any stated margin, and it's otherwise too close to tell if one is within that margin. Signs are counted likewise. A percentage is null where the mean size is within the margin. Agreement between methods doesn't show that they're right.", "quantities": [{"quantity": "the threshold at 0 K of dissociative ionisation, in eV", "methods_and_checks": ["A threshold is the least energy that an electron has to bring for the parts at rest, with no barrier or resonance calculated, and a negative one means that the step gives out energy. Single points in PySCF, in a triple-zeta basis with diffuse functions (quadruple zeta for CCSD(T)), on ωB97X-D3(BJ) structures, with a shared spin–orbit shift and, unless the value is vertical, zero-point energy. A member may never have been made. Each ion has the lowest form that any start reached. Other isomers weren't searched for, and may lie lower. The check that follows covers only the members that are marked as within it. On 16 measured thresholds of dissociative ionisation (of halomethanes, three hydrides and three carbonyls), ωB97M-V is off by a mean of 0.25 eV (2.1%), which passes the limit of 3% that was set beforehand, as do its trends."], "members": [{"member": "e⁻ + Mn(MeCp)(CO) → Mn(MeCp)⁺ + CO + 2 e⁻", "note": "In the reference determinant of CCSD(T), Mn(MeCp)(CO) is a mixture of spins (⟨S²⟩ is 6.59, against 6.00 for a pure quintet), which makes CCSD(T) and B2GP-PLYP-D3(BJ) less sure.", "ωB97M-V": 7.18, "PBE0-D3(BJ)": 7.42, "r²SCAN-D4": 7.84, "B2GP-PLYP-D3(BJ)": 6.97, "CCSD(T)": 7.19}, {"member": "e⁻ + Mn(MeCp)(CO)2 → Mn(MeCp)(CO)⁺ + CO + 2 e⁻", "note": "The methods disagree on the spin of Mn(MeCp)(CO)2: the singlet is lower in B2GP-PLYP-D3(BJ), by up to 0.26 eV. The relaxed Mn(MeCp)(CO)2 is taken as the triplet in every method. In the reference determinant of B2GP-PLYP-D3(BJ), Mn(MeCp)(CO)2 is a mixture of spins (⟨S²⟩ is 2.27, against 2.00 for a pure triplet), which makes B2GP-PLYP-D3(BJ) less sure.", "ωB97M-V": 6.99, "PBE0-D3(BJ)": 7.22, "r²SCAN-D4": 8.06, "B2GP-PLYP-D3(BJ)": 7.47}, {"member": "e⁻ + Mn(MeCp)(CO)3 → Mn(MeCp)(CO)2⁺ + CO + 2 e⁻", "note": "It's within the check. ωB97M-V lies 0.39 eV outside the other functionals' range for this value, so the main value is unsure. In smaller compounds of transition metals where it did so, CCSD(T) usually lay towards the others. The double hybrid lies 0.74 eV outside the other functionals' range for this value. Either side may be wrong, as where one determinant describes a species badly.", "ωB97M-V": 8.28, "PBE0-D3(BJ)": 8.66, "r²SCAN-D4": 9.46, "B2GP-PLYP-D3(BJ)": 10.2}], "agreement": {"margin": 0.05, "all methods": {"on_each_member's_sign": {"agree": 3, "disagree": 0}, "on_each_pair's_order": {"agree": 2, "disagree": 1}}, "PBE0-D3(BJ) against ωB97M-V": {"on_each_member's_sign": {"agree": 3, "disagree": 0}, "on_each_pair's_order": {"agree": 3, "disagree": 0}, "mean_difference": 0.283, "mean_absolute_difference_as_percent_of_the_mean_size": 3.8, "mean_absolute_difference_in_changes_between_members_as_percent_of_their_mean_size": 11.6}, "r²SCAN-D4 against ωB97M-V": {"on_each_member's_sign": {"agree": 3, "disagree": 0}, "on_each_pair's_order": {"agree": 2, "disagree": 1}, "mean_difference": 0.97, "mean_absolute_difference_as_percent_of_the_mean_size": 13.0, "mean_absolute_difference_in_changes_between_members_as_percent_of_their_mean_size": 40.3}, "B2GP-PLYP-D3(BJ) against ωB97M-V": {"on_each_member's_sign": {"agree": 3, "disagree": 0}, "on_each_pair's_order": {"agree": 2, "disagree": 1}, "mean_difference": 0.73, "mean_absolute_difference_as_percent_of_the_mean_size": 11.6, "mean_absolute_difference_in_changes_between_members_as_percent_of_their_mean_size": 165.1}}}, {"quantity": "the threshold at 0 K of dissociative attachment, with the electron on what remains, in eV", "methods_and_checks": ["A threshold is the least energy that an electron has to bring for the parts at rest, with no barrier or resonance calculated, and a negative one means that the step gives out energy. Single points in PySCF, in a triple-zeta basis with diffuse functions (quadruple zeta for CCSD(T)), on ωB97X-D3(BJ) structures, with a shared spin–orbit shift and, unless the value is vertical, zero-point energy. A member may never have been made. Each ion has the lowest form that any start reached. Other isomers weren't searched for, and may lie lower. Thresholds of attachment aren't checked against measurements."], "members": [{"member": "e⁻ + Mn(MeCp)(CO) → Mn(MeCp)⁻ + CO", "note": "In the reference determinant of CCSD(T), Mn(MeCp)(CO) is a mixture of spins (⟨S²⟩ is 6.59, against 6.00 for a pure quintet), which makes CCSD(T) and B2GP-PLYP-D3(BJ) less sure.", "ωB97M-V": -0.08, "PBE0-D3(BJ)": 0.3, "r²SCAN-D4": 0.8, "B2GP-PLYP-D3(BJ)": -0.42, "CCSD(T)": -0.15}, {"member": "e⁻ + Mn(MeCp)(CO)2 → Mn(MeCp)(CO)⁻ + CO", "note": "The methods disagree on the spin of Mn(MeCp)(CO)2: the singlet is lower in B2GP-PLYP-D3(BJ), by up to 0.26 eV. The relaxed Mn(MeCp)(CO)2 is taken as the triplet in every method. In the reference determinant of B2GP-PLYP-D3(BJ), Mn(MeCp)(CO)2 is a mixture of spins (⟨S²⟩ is 2.27, against 2.00 for a pure triplet), which makes B2GP-PLYP-D3(BJ) less sure. Its own record has more doubts.", "ωB97M-V": 0.49, "PBE0-D3(BJ)": 0.54, "r²SCAN-D4": 0.87, "B2GP-PLYP-D3(BJ)": 1.27}, {"member": "e⁻ + Mn(MeCp)(CO)3 → Mn(MeCp)(CO)2⁻ + CO", "note": "The double hybrid lies 1.54 eV outside the other functionals' range for this value. Either side may be wrong, as where one determinant describes a species badly. In the reference determinant of B2GP-PLYP-D3(BJ), Mn(MeCp)(CO)2⁻ is a mixture of spins (⟨S²⟩ is 1.91, against 0.75 for a pure doublet), which makes B2GP-PLYP-D3(BJ) less sure.", "ωB97M-V": 0.66, "PBE0-D3(BJ)": 0.76, "r²SCAN-D4": 0.88, "B2GP-PLYP-D3(BJ)": 2.42}], "agreement": {"margin": 0.05, "all methods": {"on_each_member's_sign": {"agree": 2, "disagree": 1}, "on_each_pair's_order": {"agree": 2, "disagree": 0, "too_close_to_tell": 1}}, "PBE0-D3(BJ) against ωB97M-V": {"on_each_member's_sign": {"agree": 2, "disagree": 1}, "on_each_pair's_order": {"agree": 3, "disagree": 0}, "mean_difference": 0.177, "mean_absolute_difference_as_percent_of_the_mean_size": 43.1, "mean_absolute_difference_in_changes_between_members_as_percent_of_their_mean_size": 44.6}, "r²SCAN-D4 against ωB97M-V": {"on_each_member's_sign": {"agree": 2, "disagree": 1}, "on_each_pair's_order": {"agree": 2, "disagree": 0, "too_close_to_tell": 1}, "mean_difference": 0.493, "mean_absolute_difference_as_percent_of_the_mean_size": 120.3, "mean_absolute_difference_in_changes_between_members_as_percent_of_their_mean_size": 89.2}, "B2GP-PLYP-D3(BJ) against ωB97M-V": {"on_each_member's_sign": {"agree": 3, "disagree": 0}, "on_each_pair's_order": {"agree": 3, "disagree": 0}, "mean_difference": 0.733, "mean_absolute_difference_as_percent_of_the_mean_size": 234.1, "mean_absolute_difference_in_changes_between_members_as_percent_of_their_mean_size": 283.8}}}]}